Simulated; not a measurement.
{"formula": "LiCe2Br8", "space_group": "C2/m", "property": "electric field gradients and quadrupole couplings", "method": {"name": "r²SCAN+rVV10", "program": "dft", "known_error": "In our tests on 74 crystals, none a known magnet or with a U, 83 quadrupole couplings lay typically 10% from the measured ones, but small ones can be far off, and in four salts with nearly degenerate d orbitals Fe's Mössbauer splittings were mostly 1.6 to 3 times too large."}, "notes": ["The gradients are for atoms at rest. Vzz is the tensor's principal value of largest size. A coupling is the size of eQVzz/h, for the isotope's tabulated quadrupole moment Q (Stone, IAEA, INDC(NDS)-0833, 2021). A site's number counts its element's sites in the structure's order.", "Spin–orbit coupling is left out, which can move the gradients at and beside Ce. In our tests it moved some heavy elements' by next to nothing, and Bi's in Bi₂Se₃ by over half.", "The gradients are those of the magnetic state, whose order, uneven filling of the orbitals or slight distortion can give a site a gradient or an asymmetry that the structure's symmetry forbids. Where it makes a site's atoms differ, the largest is given. An NQR line leaves out the hyperfine field of that order, which would split it.", "The remaining notes are on the crystal's structure and ground state.", "r²SCAN leaves the 4f electron of trivalent Ce at the Fermi level, which can make an insulator a metal. A partly filled 4f shell has several states in r²SCAN, and a calculation can end in one that is up to 0.1 eV per atom above the lowest.", "Without a U, r²SCAN+rVV10 can turn an insulating oxide or halide with moments into a metal.", "r²SCAN+rVV10 can give a metal moments that are too large, or that the real one lacks, and can choose the wrong order."], "caution": "Some of these results are doubtful; see the notes after them.", "structure": {"cell": {"a": 19.624, "b": 4.048, "c": 8.082, "beta": 92.74}, "sites": [["Li", "2a", 0, 0, 0], ["Ce", "4i", 0.3478, 0, 0.6943], ["Br", "4i", 0.0988, 0, 0.5153], ["Br", "4i", 0.1402, 0, 0.0319], ["Br", "4i", 0.2667, 0, 0.3262], ["Br", "4i", 0.491, 0, 0.7814]], "relaxed_in": "r²SCAN+rVV10", "starting_structure": "a calculated one from the Alexandria database"}, "values": {"sites": {"Li": {"Vzz_1e21_V_per_m2": 0.06, "asymmetry": 0.53, "isotope": "7Li", "quadrupole_coupling_size_MHz": 0.055, "highest_NQR_line_MHz": 0.029}, "Ce": {"Vzz_1e21_V_per_m2": null}, "Br1": {"Vzz_1e21_V_per_m2": -15.2, "asymmetry": 0.1, "Vzz_axis": "at 89° to its shortest bond (to Ce)", "isotope": "79Br", "quadrupole_coupling_size_MHz": 113, "highest_NQR_line_MHz": 56.7}, "Br2": {"Vzz_1e21_V_per_m2": -11.9, "asymmetry": 0.18, "Vzz_axis": "along a (towards a neighbouring Li)", "isotope": "79Br", "quadrupole_coupling_size_MHz": 88.6, "highest_NQR_line_MHz": 44.6}, "Br3": {"Vzz_1e21_V_per_m2": -8.09, "asymmetry": 0.72, "Vzz_axis": "at 81° to its shortest bond (to Ce)", "isotope": "79Br", "quadrupole_coupling_size_MHz": 60.4, "highest_NQR_line_MHz": 32.7}, "Br4": {"Vzz_1e21_V_per_m2": 11.1, "asymmetry": 0.37, "Vzz_axis": "towards a neighbouring Ce", "isotope": "79Br", "quadrupole_coupling_size_MHz": 82.6, "highest_NQR_line_MHz": 42.2}}}, "ground_state": {"method": "r²SCAN+rVV10", "program": "dft", "energy_above_hull_meV_per_atom": 27, "magnetic_order": "antiferromagnetic", "kind_of_order_is_decided_in_this_method": false}, "notes_on_the_results": {"notes": ["In 10²¹ V/m², Vzz comes out as +6.17 (asymmetry 0.22) at Ce. That isn't given as a value, since the f shell may be partly filled, and this calculation can't be relied on for which of its orbitals are filled.", "At Br1, a coarser mesh of k-points changes the gradient by 6%.", "At Br3, a coarser mesh of k-points changes the gradient by 9%.", "By Löwdin's projections, Br1's p orbital along the axis of Vzz holds 1.83 electrons, and the two across it 1.70 each on average; Br2's p orbital along the axis of Vzz holds 1.87 electrons, and the two across it 1.75 each on average; Br4's p orbital along the axis of Vzz holds 1.72 electrons, and the two across it 1.86 each on average. These counts move charge from anions to cations, so they compare only between sites with like neighbours, and to about 0.03 electron. In our tests an imbalance of under 0.2 electron followed the gradient poorly.", "At Li, a coarser mesh of k-points may change the gradient by up to a quarter, or by 0.04 × 10²¹ V/m² where it is small.", "The remaining notes are on the crystal's structure and ground state.", "The crystal's relaxation moved far from the starting structure.", "The magnetic order is undecided, since the lowest states are too close to rank with confidence.", "The ground state's Fermi level lies about 0.1 eV above a gap of about 0.3 eV, with 1 electron between them for every 11 atoms."]}, "run_times": {"this_property": ["r²SCAN+rVV10 single point with electric field gradients, 2 runs (11 atoms, spin-polarised): 9.4 min (270 k-points) and 22 min (640 k-points) on 16 vCPUs (Intel Xeon).", "r²SCAN+rVV10 single point (11 atoms, 288 k-points, spin-polarised): 4.6 min on 16 vCPUs (Intel Xeon).", "Together these used 9.7 vCPU-hours."]}}